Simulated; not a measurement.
{"series": "Wet etching by HF, with 3 further water molecules: Si–Si bonds of a centre with F in cages cut from silicon", "what_changes": "the site", "about": "These values are gathered from the members' own records, and the series may have further members that aren't given here. A pair of members is compared in the methods that have both. The methods disagree on it if two put it in opposite orders, each by more than any stated margin, and it's otherwise too close to tell if one is within that margin. Signs are counted likewise. A percentage is null where the mean size is within the margin. Agreement between methods doesn't show that they're right.", "quantities": [{"quantity": "the free-energy barrier at 25 °C, in kJ/mol, as the largest rise from the separate reactants, their complex or an intermediate", "methods_and_checks": ["Each cluster is a free molecule, whose name gives the bond that breaks after a dash, or as atoms 1 and 2 of its SMILES, and one step's rate isn't a film's etch rate. The functionals' values are def2-TZVPD single points by PySCF 2.15.1, in SMD water unless another continuum is named, on B3LYP-D4's structures, which a learned potential proposed, and with B3LYP-D4's vibrations. Any CCSD(T) is Psi4 1.11's DLPNO, with MP2's correction to the basis limit and ωB97M-V's solvation. The separate reactants are the cluster alone, and the etchant with its waters, each at 1 mol/L but for water, which is pure. Every method's barrier is along the path whose top is the lowest found by ωB97M-V, though it may start from a minimum beside that path, and every method's highest free energy is on that same path, which needn't be the lowest by the other methods. These calculations missed their check against measurements. ωB97M-V's barriers are 13 kJ/mol (17%) off on average for molecules in water, and order 49 of 53 clearly different pairs rightly, but its differences are about as far off as the measured ones are large. Against films' etch rates it's 27 kJ/mol (30%) off for Si, Ge and their compounds, and 44 (54%) too low for metals' oxides. It orders only 24 of 35 clear pairs of films rightly, and wrongly makes nitride faster than silica in dilute HF, and Ge slower than Si in H₂O₂."], "members": [{"member": "SiF–Si at a corner of a ten-atom cage cut from silicon and capped with H, as on a (111) face", "note": "Associative. Its record lists a doubt.", "ωB97M-V": 100.1, "PBE0-D3(BJ)": 108.5, "r²SCAN-D4": 103.9, "LC-ωPBE-D3(BJ)": 124.0, "ωB97M-V in C-PCM": 117.3}, {"member": "SiF₂–Si on an edge of a ten-atom cage cut from silicon and capped with H, as on a (100) face", "note": "Associative. Its record lists a doubt.", "ωB97M-V": 58.2, "PBE0-D3(BJ)": 66.5, "r²SCAN-D4": 53.6, "LC-ωPBE-D3(BJ)": 85.6, "ωB97M-V in C-PCM": 73.7}, {"member": "SiF–Si across the dimer of a nine-atom cage cut from Si(100) and capped with H", "note": "Associative.", "ωB97M-V": 66.5, "PBE0-D3(BJ)": 74.3, "r²SCAN-D4": 69.9, "LC-ωPBE-D3(BJ)": 87.7, "ωB97M-V in C-PCM": 84.1}, {"member": "SiF–Si under the dimer of a nine-atom cage cut from Si(100) and capped with H", "note": "Associative. Its record lists a doubt.", "ωB97M-V": 81.8, "PBE0-D3(BJ)": 89.7, "r²SCAN-D4": 82.2, "LC-ωPBE-D3(BJ)": 100.4, "ωB97M-V in C-PCM": 96.7}], "agreement": {"margin": 4.0, "all methods": {"on_each_member's_sign": {"agree": 4, "disagree": 0}, "on_each_pair's_order": {"agree": 5, "disagree": 0, "too_close_to_tell": 1}}, "PBE0-D3(BJ) against ωB97M-V": {"on_each_member's_sign": {"agree": 4, "disagree": 0}, "on_each_pair's_order": {"agree": 6, "disagree": 0}, "mean_difference": 8.1, "mean_absolute_difference_as_percent_of_the_mean_size": 10.6, "mean_absolute_difference_in_changes_between_members_as_percent_of_their_mean_size": 1.6}, "r²SCAN-D4 against ωB97M-V": {"on_each_member's_sign": {"agree": 4, "disagree": 0}, "on_each_pair's_order": {"agree": 6, "disagree": 0}, "mean_difference": 0.75, "mean_absolute_difference_as_percent_of_the_mean_size": 4.0, "mean_absolute_difference_in_changes_between_members_as_percent_of_their_mean_size": 20.0}, "LC-ωPBE-D3(BJ) against ωB97M-V": {"on_each_member's_sign": {"agree": 4, "disagree": 0}, "on_each_pair's_order": {"agree": 5, "disagree": 0, "too_close_to_tell": 1}, "mean_difference": 22.8, "mean_absolute_difference_as_percent_of_the_mean_size": 29.7, "mean_absolute_difference_in_changes_between_members_as_percent_of_their_mean_size": 20.6}, "ωB97M-V in C-PCM against ωB97M-V": {"on_each_member's_sign": {"agree": 4, "disagree": 0}, "on_each_pair's_order": {"agree": 6, "disagree": 0}, "mean_difference": 16.3, "mean_absolute_difference_as_percent_of_the_mean_size": 21.3, "mean_absolute_difference_in_changes_between_members_as_percent_of_their_mean_size": 7.0}}}, {"quantity": "the path's highest free energy above the separate reactants at 25 °C, in kJ/mol", "methods_and_checks": ["Each cluster is a free molecule, whose name gives the bond that breaks after a dash, or as atoms 1 and 2 of its SMILES, and one step's rate isn't a film's etch rate. The functionals' values are def2-TZVPD single points by PySCF 2.15.1, in SMD water unless another continuum is named, on B3LYP-D4's structures, which a learned potential proposed, and with B3LYP-D4's vibrations. Any CCSD(T) is Psi4 1.11's DLPNO, with MP2's correction to the basis limit and ωB97M-V's solvation. The separate reactants are the cluster alone, and the etchant with its waters, each at 1 mol/L but for water, which is pure. Every method's barrier is along the path whose top is the lowest found by ωB97M-V, though it may start from a minimum beside that path, and every method's highest free energy is on that same path, which needn't be the lowest by the other methods. These calculations missed their check against measurements. ωB97M-V's barriers are 13 kJ/mol (17%) off on average for molecules in water, and order 49 of 53 clearly different pairs rightly, but its differences are about as far off as the measured ones are large. Against films' etch rates it's 27 kJ/mol (30%) off for Si, Ge and their compounds, and 44 (54%) too low for metals' oxides. It orders only 24 of 35 clear pairs of films rightly, and wrongly makes nitride faster than silica in dilute HF, and Ge slower than Si in H₂O₂."], "members": [{"member": "SiF–Si at a corner of a ten-atom cage cut from silicon and capped with H, as on a (111) face", "ωB97M-V": 100.1, "PBE0-D3(BJ)": 108.5, "r²SCAN-D4": 103.9, "LC-ωPBE-D3(BJ)": 124.0, "ωB97M-V in C-PCM": 117.3}, {"member": "SiF₂–Si on an edge of a ten-atom cage cut from silicon and capped with H, as on a (100) face", "ωB97M-V": 58.2, "PBE0-D3(BJ)": 66.5, "r²SCAN-D4": 53.6, "LC-ωPBE-D3(BJ)": 85.6, "ωB97M-V in C-PCM": 73.7}, {"member": "SiF–Si across the dimer of a nine-atom cage cut from Si(100) and capped with H", "ωB97M-V": 66.5, "PBE0-D3(BJ)": 74.3, "r²SCAN-D4": 69.9, "LC-ωPBE-D3(BJ)": 87.7, "ωB97M-V in C-PCM": 84.1}, {"member": "SiF–Si under the dimer of a nine-atom cage cut from Si(100) and capped with H", "ωB97M-V": 81.8, "PBE0-D3(BJ)": 89.7, "r²SCAN-D4": 82.2, "LC-ωPBE-D3(BJ)": 100.4, "ωB97M-V in C-PCM": 96.7}], "agreement": {"margin": 4.0, "all methods": {"on_each_member's_sign": {"agree": 4, "disagree": 0}, "on_each_pair's_order": {"agree": 5, "disagree": 0, "too_close_to_tell": 1}}, "PBE0-D3(BJ) against ωB97M-V": {"on_each_member's_sign": {"agree": 4, "disagree": 0}, "on_each_pair's_order": {"agree": 6, "disagree": 0}, "mean_difference": 8.1, "mean_absolute_difference_as_percent_of_the_mean_size": 10.6, "mean_absolute_difference_in_changes_between_members_as_percent_of_their_mean_size": 1.6}, "r²SCAN-D4 against ωB97M-V": {"on_each_member's_sign": {"agree": 4, "disagree": 0}, "on_each_pair's_order": {"agree": 6, "disagree": 0}, "mean_difference": 0.75, "mean_absolute_difference_as_percent_of_the_mean_size": 4.0, "mean_absolute_difference_in_changes_between_members_as_percent_of_their_mean_size": 20.0}, "LC-ωPBE-D3(BJ) against ωB97M-V": {"on_each_member's_sign": {"agree": 4, "disagree": 0}, "on_each_pair's_order": {"agree": 5, "disagree": 0, "too_close_to_tell": 1}, "mean_difference": 22.8, "mean_absolute_difference_as_percent_of_the_mean_size": 29.7, "mean_absolute_difference_in_changes_between_members_as_percent_of_their_mean_size": 20.6}, "ωB97M-V in C-PCM against ωB97M-V": {"on_each_member's_sign": {"agree": 4, "disagree": 0}, "on_each_pair's_order": {"agree": 6, "disagree": 0}, "mean_difference": 16.3, "mean_absolute_difference_as_percent_of_the_mean_size": 21.3, "mean_absolute_difference_in_changes_between_members_as_percent_of_their_mean_size": 7.0}}}, {"quantity": "the free energy of the whole reaction with the neutral reagent, between separate molecules with no explicit water at 25 °C, in kJ/mol", "methods_and_checks": ["Each cluster is a free molecule, whose name gives the bond that breaks after a dash, or as atoms 1 and 2 of its SMILES, and one step's rate isn't a film's etch rate. The functionals' values are def2-TZVPD single points by PySCF 2.15.1, in SMD water unless another continuum is named, on B3LYP-D4's structures, which a learned potential proposed, and with B3LYP-D4's vibrations. Any CCSD(T) is Psi4 1.11's DLPNO, with MP2's correction to the basis limit and ωB97M-V's solvation. The separate reactants are the cluster alone, and the etchant with its waters, each at 1 mol/L but for water, which is pure.", "Against eight measured equilibria, ωB97M-V's net reactions are 28 kJ/mol (109%) too favourable for the four in which HF replaces a borate's OH, and 6 (47%) off on average for the rest.", "Against the NBS tables (Wagman et al., J. Phys. Chem. Ref. Data 11, Suppl. 2, 1982), ωB97M-V in SMD hydrates a lone HF 14 kJ/mol (43%) too weakly, and a water 4 kJ/mol (16%) too strongly, which by itself makes the side with HF too high."], "members": [{"member": "SiF–Si at a corner of a ten-atom cage cut from silicon and capped with H, as on a (111) face", "ωB97M-V": -88.4, "PBE0-D3(BJ)": -65.6, "r²SCAN-D4": -85.0, "LC-ωPBE-D3(BJ)": -69.6, "CCSD(T)": -80.1, "ωB97M-V in C-PCM": -88.0}, {"member": "SiF₂–Si on an edge of a ten-atom cage cut from silicon and capped with H, as on a (100) face", "ωB97M-V": -110.4, "PBE0-D3(BJ)": -89.3, "r²SCAN-D4": -107.3, "LC-ωPBE-D3(BJ)": -92.9, "CCSD(T)": -105.7, "ωB97M-V in C-PCM": -110.5}, {"member": "SiF–Si across the dimer of a nine-atom cage cut from Si(100) and capped with H", "ωB97M-V": -105.1, "PBE0-D3(BJ)": -84.4, "r²SCAN-D4": -103.6, "LC-ωPBE-D3(BJ)": -91.4, "CCSD(T)": -97.0, "ωB97M-V in C-PCM": -104.7}, {"member": "SiF–Si under the dimer of a nine-atom cage cut from Si(100) and capped with H", "ωB97M-V": -106.0, "PBE0-D3(BJ)": -83.6, "r²SCAN-D4": -103.0, "LC-ωPBE-D3(BJ)": -91.3, "CCSD(T)": -97.1, "ωB97M-V in C-PCM": -106.4}], "agreement": {"margin": 4.0, "all methods": {"on_each_member's_sign": {"agree": 4, "disagree": 0}, "on_each_pair's_order": {"agree": 3, "disagree": 0, "too_close_to_tell": 3}}, "PBE0-D3(BJ) against ωB97M-V": {"on_each_member's_sign": {"agree": 4, "disagree": 0}, "on_each_pair's_order": {"agree": 5, "disagree": 0, "too_close_to_tell": 1}, "mean_difference": 21.8, "mean_absolute_difference_as_percent_of_the_mean_size": 21.2, "mean_absolute_difference_in_changes_between_members_as_percent_of_their_mean_size": 11.4}, "r²SCAN-D4 against ωB97M-V": {"on_each_member's_sign": {"agree": 4, "disagree": 0}, "on_each_pair's_order": {"agree": 4, "disagree": 0, "too_close_to_tell": 2}, "mean_difference": 2.75, "mean_absolute_difference_as_percent_of_the_mean_size": 2.7, "mean_absolute_difference_in_changes_between_members_as_percent_of_their_mean_size": 8.7}, "LC-ωPBE-D3(BJ) against ωB97M-V": {"on_each_member's_sign": {"agree": 4, "disagree": 0}, "on_each_pair's_order": {"agree": 3, "disagree": 0, "too_close_to_tell": 3}, "mean_difference": 16.2, "mean_absolute_difference_as_percent_of_the_mean_size": 15.8, "mean_absolute_difference_in_changes_between_members_as_percent_of_their_mean_size": 27.1}, "CCSD(T) against ωB97M-V": {"on_each_member's_sign": {"agree": 4, "disagree": 0}, "on_each_pair's_order": {"agree": 5, "disagree": 0, "too_close_to_tell": 1}, "mean_difference": 7.5, "mean_absolute_difference_as_percent_of_the_mean_size": 7.3, "mean_absolute_difference_in_changes_between_members_as_percent_of_their_mean_size": 19.1}, "ωB97M-V in C-PCM against ωB97M-V": {"on_each_member's_sign": {"agree": 4, "disagree": 0}, "on_each_pair's_order": {"agree": 5, "disagree": 0, "too_close_to_tell": 1}, "mean_difference": 0.075, "mean_absolute_difference_as_percent_of_the_mean_size": 0.3, "mean_absolute_difference_in_changes_between_members_as_percent_of_their_mean_size": 4.3}}}]}